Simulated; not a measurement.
{"material": "amorphous SiO₂/largely crystalline HfO₂ with an oxide layer of 50% Ra and 50% Zr", "family": "dipole layers between amorphous silica and largely crystalline hafnia", "design": {"dopant": "Zr", "codopant": "Ra", "share": 50}, "added_cations_1e14_per_cm2": {"Ra": 3.63, "Zr": 3.63}, "method": "Learned potentials made this structure. NEP89 quenched the two films, and PET-MAD relaxed them, and then, with every mass set to 25 u, melted the middle of the stack at 5000 K, held it at 3200 K for 4.5 ps, cooled it to 1400 K in 9 ps and then to 100 K, and relaxed it. r²SCAN at 500 eV (PAW, Γ point, dipole correction) then relaxed it for up to 12 steps, towards 0.12 eV/Å. Atoms tagged 0 stayed where the potentials put them, and those tagged 2 moved as one body. The undoped stacks' and crystalline oxides' values were calculated beforehand in the DFT code, with the same PAW files. A threshold shift is the vacuum step of a blank, which is the same stack with a layer of HfO₂, less this stack's.", "check_against_measurements": "This method missed its check: for six elements, differences between mean shifts were 0.32 V off, where 0.25 was allowed and predicting no change gives 0.44. That supports a large change's direction, and not its size. The other quantities are unchecked. No measured shift was compared for Ra. No measured shift was compared for Zr.", "limits": "There is no silicon channel, gate metal or fixed charge, and the layer was put at the interface by hand. The potentials have no explicit long-range electrostatics. PET-MAD's energies favour large dipoles more than r²SCAN's do, so it probably exaggerates differences between layers. The slab's free faces can set its gap. The melt's height is fixed by an assumed volume for each oxide, which the added thickness mostly repeats.", "note": "This is one small glass. Its step scatters from glass to glass by 0.6 to 1.2 V, depending on the layer, so only the mean of many is a prediction. A state's shares are as the DFT code divides it among the atoms, and another division would give other shares.", "zero_of_the_shifts": "The blank only adds HfO₂ to HfO₂, which should shift nothing, yet its vacuum step lies 0.26 ± 0.05 V from that of the stack with no layer, for an unknown cause. So the zero of these shifts is unsure by about that much, and those from the blank were mostly more negative than the measured ones.", "threshold_shift_of_all_cells_V": {"mean": -0.737, "standard_error": 0.071, "cells": 128, "mean_from_the_stack_with_no_layer": -0.472}, "r2SCAN": {"vacuum_step_hafnia_less_silica_eV": -0.794, "slab_gap_eV": 3.543, "highest_filled_state_shares": {"O": 0.93, "Si": 0.0, "Hf": 0.04, "Ra": 0.03, "Zr": 0.0}, "lowest_empty_state_shares": {"O": 0.36, "Si": 0.02, "Hf": 0.02, "Ra": 0.02, "Zr": 0.57}, "threshold_shift_V": -1.15, "largest_force_left_eV_per_angstrom": 0.109, "dopants": {"Ra": {"effective_coordination_number": 6.09, "oxygen_bond_angstrom": 2.783, "share_of_its_oxygens_on_Si": 0.52, "share_of_its_oxygens_on_Hf": 0.44}, "Zr": {"effective_coordination_number": 4.84, "oxygen_bond_angstrom": 2.036, "share_of_its_oxygens_on_Si": 0.71, "share_of_its_oxygens_on_Hf": 0.18}}, "Si_O_Si_bridges": 41, "oxygens_on_one_Si": 14, "O_O_bonds": 0}, "structure_from_the_learned_potentials": {"cell_angstrom": [10.5, 10.5, 30.0], "elements": "O O O O O Si Si O Si Si Si Si O O O O O O Si O O O Si O Si Si O Si Si O O O O O O Si O O O O Si O O O O Si Si Si O O O Si Si Si O O O O O O O Si O O O Si O O Si Si O O Hf Hf O Hf Hf O Hf O O O O O Hf O O O O Hf O O Hf Hf Hf Hf Hf O Hf O O Hf Hf O O O O O O O O Hf O O Hf O Hf O O O O O Hf O O Hf O O O O O Hf O O O O Hf O Hf O O O Hf O Ra Ra O O Zr O O O O O Zr O O Ra Ra Zr O Zr O O", "tags": "11100010101011010011110001001100010111001110101101010011110111000111000021212112221112111112212111112221211122222222222121111112212221112112122211111111111111111111", "positions_angstrom": [[7.513, 0.75, 10.056], [1.958, 5.872, 10.786], [9.312, 9.482, 10.62], [3.056, 2.138, 5.438], [9.836, 2.84, 7.73], [6.588, 8.017, 8.687], [9.457, 8.138, 11.542], [6.633, 6.939, 7.483], [2.813, 8.246, 9.494], [5.746, 5.693, 6.995], [7.425, 4.247, 12.564], [9.728, 3.36, 6.176], [1.21, 8.05, 9.665], [5.757, 5.571, 17.182], [7.892, 8.933, 8.532], [2.458, 0.862, 11.778], [4.562, 0.267, 6.605], [6.863, 2.815, 7.67], [6.706, 6.968, 11.639], [0.202, 2.019, 12.398], [7.568, 2.838, 11.728], [6.414, 7.427, 10.141], [1.737, 2.535, 6.271], [1.404, 1.349, 7.347], [3.181, 6.99, 6.85], [0.745, 6.531, 9.964], [0.522, 5.616, 8.679], [4.098, 9.515, 7.471], [0.296, 8.643, 14.318], [4.271, 9.333, 13.086], [2.936, 9.624, 8.623], [5.341, 8.984, 8.361], [10.031, 4.957, 6.301], [4.052, 2.709, 13.922], [1.696, 6.51, 6.449], [1.322, 1.87, 11.221], [3.558, 8.15, 10.913], [2.827, 7.071, 13.358], [3.284, 7.019, 8.485], [5.412, 4.876, 8.356], [2.828, 9.772, 15.792], [0.552, 1.496, 9.853], [7.162, 5.432, 11.524], [1.871, 3.975, 7.04], [6.159, 4.207, 13.603], [6.883, 3.196, 6.076], [2.349, 4.637, 11.713], [4.523, 4.221, 13.644], [3.531, 8.483, 6.349], [2.074, 3.275, 10.908], [0.426, 2.668, 5.315], [3.925, 7.879, 12.495], [5.512, 3.273, 8.47], [0.095, 1.511, 8.303], [9.872, 6.758, 10.809], [7.967, 7.88, 12.198], [1.636, 9.46, 14.697], [1.351, 4.69, 12.992], [6.562, 4.777, 5.946], [5.751, 1.052, 12.043], [9.499, 9.329, 14.958], [8.543, 10.169, 9.337], [9.449, 0.382, 8.205], [4.343, 6.039, 6.27], [8.344, 2.953, 5.468], [6.582, 1.812, 10.889], [5.605, 2.702, 9.97], [5.394, 7.108, 12.547], [0.892, 5.282, 7.141], [4.426, 1.811, 6.228], [4.299, 2.592, 7.652], [5.72, 2.302, 5.38], [7.446, 1.816, 24.255], [0.478, 2.792, 20.541], [2.193, 0.673, 24.674], [0.436, 8.03, 20.543], [3.946, 1.823, 24.254], [5.736, 9.472, 21.013], [2.162, 0.145, 19.207], [2.19, 5.926, 24.682], [0.443, 3.076, 22.675], [9.193, 8.366, 24.623], [7.469, 6.642, 19.052], [0.984, 4.004, 15.346], [3.939, 2.845, 20.518], [5.698, 0.672, 24.677], [7.453, 1.39, 18.939], [4.025, 9.466, 19.09], [2.235, 1.672, 20.642], [7.444, 2.797, 20.585], [9.187, 1.661, 20.861], [0.441, 5.601, 22.867], [3.941, 7.076, 24.252], [9.188, 0.246, 19.462], [9.194, 9.734, 23.145], [5.766, 5.465, 19.3], [7.459, 8.03, 20.568], [0.429, 6.665, 18.952], [9.242, 5.385, 19.261], [9.167, 9.463, 21.027], [9.191, 5.924, 24.685], [0.443, 1.819, 24.255], [5.695, 9.737, 23.149], [5.677, 4.196, 20.981], [5.693, 5.928, 24.681], [2.161, 9.449, 20.924], [9.158, 2.111, 14.868], [2.209, 4.217, 20.979], [7.446, 0.351, 22.857], [5.693, 3.114, 24.629], [9.194, 3.111, 24.637], [2.192, 9.74, 23.145], [2.19, 8.367, 24.618], [0.442, 8.327, 22.665], [7.444, 7.073, 24.254], [0.442, 0.354, 22.859], [9.193, 4.483, 23.162], [7.453, 3.074, 22.676], [5.69, 8.369, 24.624], [5.646, 6.945, 20.74], [3.944, 8.328, 22.666], [9.071, 5.325, 17.283], [2.132, 5.473, 19.255], [0.405, 7.13, 14.915], [0.282, 9.369, 19.01], [5.699, 0.232, 19.423], [0.382, 1.365, 18.974], [7.448, 8.323, 22.667], [3.942, 5.6, 22.869], [3.892, 4.203, 18.981], [3.947, 0.354, 22.861], [5.693, 4.488, 23.159], [2.195, 3.114, 24.629], [7.383, 4.105, 19.065], [9.214, 6.938, 20.769], [0.541, 4.131, 19.032], [0.442, 7.075, 24.251], [2.238, 6.916, 20.693], [3.946, 8.088, 20.545], [9.192, 0.668, 24.675], [3.972, 6.757, 18.799], [7.445, 5.6, 22.868], [2.19, 4.487, 23.158], [3.945, 3.076, 22.672], [9.046, 7.833, 17.008], [8.371, 0.324, 13.293], [3.669, 0.476, 15.088], [9.201, 4.151, 20.966], [10.297, 3.327, 13.901], [2.362, 5.758, 16.883], [0.007, 8.585, 12.692], [7.484, 9.396, 19.001], [8.739, 4.518, 13.437], [3.71, 8.431, 16.078], [1.859, 5.772, 14.728], [3.977, 5.147, 14.895], [5.687, 1.666, 20.818], [2.959, 2.659, 16.612], [7.569, 3.605, 16.427], [4.135, 6.608, 16.772], [4.046, 1.444, 18.869], [3.969, 0.765, 13.053], [3.898, 4.69, 12.211], [2.213, 10.434, 17.141]]}, "structure_after_r2SCAN": {"cell_angstrom": [10.5, 10.5, 30.0], "elements": "O O O O O Si Si O Si Si Si Si O O O O O O Si O O O Si O Si Si O Si Si O O O O O O Si O O O O Si O O O O Si Si Si O O O Si Si Si O O O O O O O Si O O O Si O O Si Si O O Hf Hf O Hf Hf O Hf O O O O O Hf O O O O Hf O O Hf Hf Hf Hf Hf O Hf O O Hf Hf O O O O O O O O Hf O O Hf O Hf O O O O O Hf O O Hf O O O O O Hf O O O O Hf O Hf O O O Hf O Ra Ra O O Zr O O O O O Zr O O Ra Ra Zr O Zr O O", "tags": "11100010101011010011110001001100010111001110101101010011110111000111000021212112221112111112212111112221211122222222222121111112212221112112122211111111111111111111", "positions_angstrom": [[7.509, 0.725, 10.068], [1.968, 5.838, 10.769], [9.304, 9.458, 10.627], [3.056, 2.138, 5.438], [9.836, 2.84, 7.73], [6.588, 8.017, 8.687], [9.464, 8.111, 11.554], [6.633, 6.939, 7.483], [2.817, 8.243, 9.496], [5.746, 5.693, 6.995], [7.399, 4.202, 12.566], [9.728, 3.36, 6.176], [1.217, 8.037, 9.67], [5.802, 5.451, 17.167], [7.892, 8.933, 8.532], [2.438, 0.819, 11.774], [4.562, 0.267, 6.605], [6.863, 2.815, 7.67], [6.71, 6.93, 11.631], [0.176, 1.99, 12.383], [7.559, 2.796, 11.73], [6.435, 7.413, 10.135], [1.737, 2.535, 6.271], [1.404, 1.349, 7.347], [3.181, 6.99, 6.85], [0.757, 6.517, 9.974], [0.522, 5.616, 8.679], [4.098, 9.515, 7.471], [0.327, 8.625, 14.329], [4.248, 9.278, 13.088], [2.936, 9.624, 8.623], [5.341, 8.984, 8.361], [10.031, 4.957, 6.301], [3.967, 2.654, 13.896], [1.696, 6.51, 6.449], [1.313, 1.846, 11.23], [3.577, 8.13, 10.897], [2.821, 7.003, 13.312], [3.284, 7.019, 8.485], [5.412, 4.876, 8.356], [2.892, 9.676, 15.766], [0.551, 1.481, 9.845], [7.126, 5.381, 11.513], [1.871, 3.975, 7.04], [6.134, 4.106, 13.604], [6.883, 3.196, 6.076], [2.352, 4.606, 11.713], [4.496, 4.148, 13.63], [3.531, 8.483, 6.349], [2.066, 3.247, 10.902], [0.426, 2.668, 5.315], [3.917, 7.829, 12.487], [5.512, 3.273, 8.47], [0.095, 1.511, 8.303], [9.879, 6.739, 10.807], [7.976, 7.827, 12.205], [1.696, 9.433, 14.647], [1.367, 4.66, 12.991], [6.562, 4.777, 5.946], [5.715, 1.016, 12.032], [9.547, 9.311, 14.987], [8.547, 10.16, 9.346], [9.449, 0.382, 8.205], [4.343, 6.039, 6.27], [8.344, 2.953, 5.468], [6.56, 1.782, 10.898], [5.604, 2.68, 9.959], [5.403, 7.086, 12.534], [0.892, 5.282, 7.141], [4.426, 1.811, 6.228], [4.299, 2.592, 7.652], [5.72, 2.302, 5.38], [7.508, 1.627, 24.232], [0.545, 2.626, 20.513], [2.255, 0.483, 24.651], [0.491, 7.855, 20.51], [4.007, 1.633, 24.232], [5.796, 9.303, 20.992], [2.223, -0.028, 19.191], [2.252, 5.737, 24.659], [0.504, 2.886, 22.653], [9.255, 8.176, 24.601], [7.529, 6.491, 19.033], [0.961, 3.98, 15.32], [4.004, 2.682, 20.484], [5.76, 0.483, 24.655], [7.513, 1.246, 18.915], [4.087, 9.309, 19.075], [2.303, 1.499, 20.616], [7.508, 2.635, 20.557], [9.249, 1.489, 20.84], [0.502, 5.412, 22.845], [4.003, 6.887, 24.229], [9.254, 0.085, 19.443], [9.255, 9.544, 23.122], [5.827, 5.321, 19.284], [7.524, 7.87, 20.536], [0.484, 6.502, 18.927], [9.299, 5.216, 19.212], [9.23, 9.299, 21.004], [9.252, 5.735, 24.662], [0.504, 1.63, 24.232], [5.756, 9.548, 23.126], [5.729, 4.029, 20.959], [5.754, 5.739, 24.658], [2.223, 9.275, 20.905], [9.15, 2.076, 14.834], [2.272, 4.042, 20.959], [7.507, 0.162, 22.834], [5.754, 2.925, 24.606], [9.256, 2.921, 24.614], [2.254, 9.55, 23.123], [2.252, 8.178, 24.595], [0.504, 8.138, 22.642], [7.505, 6.884, 24.231], [0.504, 0.165, 22.836], [9.254, 4.294, 23.14], [7.514, 2.884, 22.653], [5.751, 8.179, 24.601], [5.709, 6.78, 20.73], [4.005, 8.139, 22.643], [9.13, 5.116, 17.262], [2.189, 5.32, 19.22], [0.454, 7.112, 14.928], [0.352, 9.212, 18.994], [5.761, 0.078, 19.419], [0.447, 1.215, 18.949], [7.51, 8.134, 22.645], [4.004, 5.411, 22.846], [3.946, 4.048, 18.956], [4.008, 0.165, 22.839], [5.755, 4.299, 23.137], [2.257, 2.924, 24.606], [7.429, 3.955, 19.059], [9.274, 6.775, 20.745], [0.63, 3.956, 19.003], [0.503, 6.886, 24.228], [2.296, 6.747, 20.676], [4.004, 7.921, 20.523], [9.254, 0.478, 24.652], [4.034, 6.616, 18.795], [7.507, 5.411, 22.845], [2.252, 4.297, 23.135], [4.007, 2.887, 22.65], [9.061, 7.671, 16.972], [8.368, 0.251, 13.249], [3.767, 0.394, 15.12], [9.269, 3.976, 20.934], [10.263, 3.304, 13.89], [2.421, 5.61, 16.91], [0.004, 8.57, 12.699], [7.545, 9.247, 18.98], [8.708, 4.507, 13.428], [3.732, 8.298, 16.025], [1.866, 5.714, 14.753], [3.975, 5.089, 14.869], [5.755, 1.498, 20.815], [2.814, 2.573, 16.653], [7.501, 3.426, 16.453], [4.186, 6.478, 16.759], [4.124, 1.301, 18.851], [3.944, 0.71, 13.066], [3.912, 4.639, 12.182], [2.271, 10.302, 17.127]]}, "run_times": ["melt and quench of 2 cells with the learned potential PET-MAD, 64 runs (164 atoms): 1,951 to 5,797 s each on 4 vCPUs (AMD EPYC, Intel Xeon).", "r²SCAN relaxation, 128 runs (164 atoms): 260 to 1,866 s each on 16 vCPUs (AMD EPYC, Intel Xeon).", "HSE06 single point, 4 runs (164 atoms): 632 to 1,075 s each on 16 vCPUs (AMD EPYC, Intel Xeon)."]}